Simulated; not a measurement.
{"formula": "KTiI3", "space_group": "P1", "property": "Bader charges", "method": {"name": "r²SCAN+U+rVV10 (U = 1.4 eV on Ti), with Bader's analysis of the density", "program": "our DFT code", "known_error": "In our tests on over 100 crystals, our DFT code's and VASP's mean charges of an element differed by 0.01 e in the median, and by about 0.3 e at most, in perchlorates, where our DFT code's match a calculation with all the electrons."}, "notes": ["A Bader charge is not an oxidation state: in a salt it's usually smaller, and in an alloy it also counts how the atoms share the space.", "Our own script averages the atoms' charges, and gives any maximum of the density on a bond between two like atoms of a non-metal or metalloid to those atoms.", "The values leave out spin–orbit coupling.", "The remaining notes are on the crystal's structure and ground state.", "In our tests on five chlorides and bromides, the gap in r²SCAN with a U was up to 1.5 eV too narrow.", "r²SCAN+U+rVV10 can choose the wrong magnetic order, or give one to a crystal that really has none.", "With a U, an order of the d orbitals can distort a crystal far more than it really does."], "caution": "The crystal's structure or ground state is in some doubt; see the notes after the results.", "values": {"mean_charges_e": {"K": 0.85, "Ti": 1.36, "I": -0.74}, "mean_basin_volumes_Å3": {"K": 23.6, "Ti": 13.7, "I": 50.8}}, "structure": {"cell": {"a": 7.046, "b": 13.703, "c": 13.733, "alpha": 119.87, "beta": 90.01, "gamma": 90}, "sites": [["K", "1a", 0, 0, 0], ["K", "1a", 0.0003, 0.6737, 0.3709], ["K", "1a", 0.0042, 0.3003, 0.6766], ["K", "1a", 0.4978, 0.3113, 0.9915], ["K", "1a", 0.503, 0.6792, 0.6873], ["K", "1a", 0.5028, 0.9848, 0.3679], ["Ti", "1a", 0.0833, 0.3237, 0.3482], ["Ti", "1a", 0.0951, 0.6593, 0.0162], ["Ti", "1a", 0.313, 0.9904, 0.6818], ["Ti", "1a", 0.585, 0.6597, 0.0172], ["Ti", "1a", 0.5934, 0.3244, 0.3481], ["Ti", "1a", 0.8129, 0.9912, 0.6825], ["I", "1a", 0.0635, 0.8174, 0.6787], ["I", "1a", 0.0642, 0.1604, 0.8555], ["I", "1a", 0.0638, 0.9973, 0.5139], ["I", "1a", 0.337, 0.5161, 0.4155], ["I", "1a", 0.3379, 0.2022, 0.1565], ["I", "1a", 0.3382, 0.259, 0.4742], ["I", "1a", 0.3389, 0.5935, 0.1479], ["I", "1a", 0.339, 0.8571, 0.0849], ["I", "1a", 0.3401, 0.5263, 0.8206], ["I", "1a", 0.5632, 0.9845, 0.8503], ["I", "1a", 0.5637, 0.1643, 0.6851], ["I", "1a", 0.5646, 0.8214, 0.5085], ["I", "1a", 0.8369, 0.1269, 0.2818], ["I", "1a", 0.8382, 0.3888, 0.2159], ["I", "1a", 0.8376, 0.4523, 0.5456], ["I", "1a", 0.839, 0.4674, 0.9479], ["I", "1a", 0.8387, 0.7259, 0.8915], ["I", "1a", 0.8404, 0.7854, 0.2072]], "relaxed_in": "r²SCAN+U+rVV10 (U = 1.4 eV on Ti)", "starting_structure": "a calculated one from the Materials Cloud three-dimensional crystals database, as copied in the data set Massive Atomic Diversity"}, "ground_state": {"method": "r²SCAN+U+rVV10", "program": "our DFT code", "energy_above_hull_meV_per_atom": 23, "magnetic_order": "ferrimagnetic"}, "notes_on_the_results": {"notes": ["The remaining notes are on the crystal's structure and ground state.", "The crystal's relaxation moved far from the starting structure.", "The crystal's relaxation began in space group P6_3/m with 30 atoms in the primitive cell, and didn't keep that symmetry.", "Its opposed Ti moments are equal, as in an antiferromagnet, and it counts as ferrimagnetic only because no symmetry relates their sites."]}, "run_times": {"this_property": ["Our DFT code, r²SCAN+U+rVV10 single point with Bader charges (30 atoms, 48 k-points, spin-polarised): 8.7 min on 16 vCPUs (AMD EPYC)."]}}